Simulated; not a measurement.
{"formula": "Rb2Zr(PO4)2", "space_group": "P-3", "property": "band gap", "method": {"name": "HSE06, without phonons or spin–orbit coupling, but for the values that name the coupling", "program": "dft"}, "values": {"band_gap_eV": 6.38, "gap_type": "indirect, but nearly direct", "valence_top_at": "A", "conduction_bottom_at": "Γ", "least_direct_gap_eV": 6.41, "least_direct_gap_at": "Γ", "band_gap_with_spin_orbit_eV": 6.36}, "structure": {"cell": {"a": 5.303, "c": 9.234}, "sites": [["Rb", "2d", "1/3", "2/3", 0.3454], ["Zr", "1a", 0, 0, 0], ["P", "2d", "1/3", "2/3", 0.8116], ["O", "2d", "1/3", "2/3", 0.6479], ["O", "6g", 0.1117, 0.3608, 0.8695]], "relaxed_in": "r²SCAN", "starting_structure": "a calculated one, made by putting other elements into a structure from the Materials Project or the Crystallography Open Database and relaxing it with the learned potential PET-OMat"}, "ground_state": {"method": "r²SCAN", "program": "dft", "energy_above_hull_meV_per_atom": 0, "band_gap_eV": 5.21, "magnetic_order": "none"}, "notes_on_the_results": {"notes": ["The gap with spin–orbit coupling is HSE06's, less the 0.02 eV that the coupling takes from the gap in r²SCAN on this structure."], "on_the_method": {"known_error": "In our tests on 19 crystals other than halides to which it gave over 6 eV, HSE06 missed the measured gap, mostly an edge of absorption, by 0.65 eV on average, and was usually too narrow."}}, "run_times": {"this_property": ["HSE06 single point with band energies (13 atoms, 32 k-points, bands at 1 k-point): 9 s on 16 vCPUs (AMD EPYC).", "r²SCAN+SOC single point with band energies (13 atoms, 48 k-points, with a search for the band edges over many further k-points): 10 s on 16 vCPUs (AMD EPYC).", "Together these used 5.1 vCPU-minutes.", "Of these, the runs added for a study of the band edges with spin–orbit coupling (methods run: r²SCAN+SOC) used 2.7 vCPU-minutes.", "A calculation may also rest on runs that weren't added for it."]}}